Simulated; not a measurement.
{"formula": "CuInO2", "space_group": "R-3m", "property": "point defect", "of": {"defect": "Mg on In's site"}, "method": {"name": "r²SCAN supercell at one k-point, searched from several starting structures in PBEsol, relaxed in VASP, given its energies by single points in our DFT code, corrected for its size, and set against HSE06's band edges", "program": "VASP 6.6.1 for the supercells' structures, with our DFT code for their energies, our DFT code for the band edges and the permittivity, and pydefect 0.10.1 for the correction", "known_error": "Twenty-four acceptors' levels were 0.26 eV from measured ones on average, and mostly too deep; formation energies were 0.5 eV off for Schottky and Frenkel pairs, nearly all in halides, and a like calculation of neutral oxygen vacancies was 0.8 eV off. All those tests but the oxygen vacancies' had VASP's energies for the supercells, and not our DFT code's. The cells weren't relaxed again in our DFT code, which would usually change the energies only slightly."}, "notes": ["Charges from +1 to −1 were calculated, in a supercell of 64 atoms whose images lie 9.6 Å apart. There, at one mean-value k-point, away from Γ, VASP relaxed six defect structures with PBEsol, and then, with r²SCAN, the best at each charge that the defect held. A relaxation stops, often at its first step in the second functional, once it is predicted to gain under 4 meV more in the first or 8 meV in the second, and that gain is counted. One that runs out of steps may have up to 50 meV left. The size correction (after Kumagai and Oba) uses a static permittivity of 6.7 to 9.0 by axis.", "The remaining notes are on the crystal's structure and ground state.", "r²SCAN binds monovalent Cu in oxides too weakly against divalent Cu and the metal, by about 0.1 eV for each Cu atom in our test against measurement. So it makes Cu₂O unstable against CuO and Cu, though the real one is stable.", "r²SCAN puts Cu's and Ag's filled d levels too high, so such a compound's gap is typically 0.8 to 1.5 eV too narrow, and can close."], "caution": "Some of these results are doubtful; see the notes after them.", "values": {"host_band_gap_eV": 1.69, "stable_charges": [0, -1], "transition_levels": [{"charges": "0/-1", "above_valence_band_eV": 0.14, "below_conduction_band_eV": 1.54, "kind": "probably a shallow acceptor"}], "formation_energy_with_fermi_level_at_valence_band_top_eV": {"0": 1.11, "-1": 1.25}, "formation_energy_with_fermi_level_in_mid_gap_eV": 0.41, "growth_for_these_energies": {"favours_the_defect": "most", "chemical_potentials_from_elements_at_0_K_eV": {"Mg": -4.4, "In": -2.31}, "in_equilibrium_with": ["the phases into which the crystal would decompose, in its place", "solid CuO from the Materials Project", "solid MgO from the Materials Project"]}, "unpaired_electrons": {"0": 1, "-1": 0}}, "structure": {"cell": {"a": 3.307, "c": 17.318}, "sites": [["Cu", "3a", 0, 0, 0], ["In", "3b", 0, 0, 0.5], ["O", "6c", 0, 0, 0.1056]], "relaxed_in": "r²SCAN", "starting_structure": "a measured one from the Crystallography Open Database"}, "ground_state": {"method": "r²SCAN", "program": "our DFT code", "energy_above_hull_meV_per_atom": 21, "magnetic_order": "none"}, "notes_on_the_results": {"notes": ["Aligned by the mean electrostatic potential, HSE06's valence-band top lies 0.78 eV below r²SCAN's, and its conduction-band bottom 0.20 eV above r²SCAN's, whose gap is 0.70 eV with the supercell's settings. Unless it is said below, a deep level stays put while those edges move, so its depth changes by that edge's shift.", "The formation energies and levels are from single points in our DFT code with r²SCAN, at the same k-point, on the structures that VASP relaxed: the perfect cell's and the defect's at charges of 0 and −1. The elements' energies are our DFT code's too, as the chemical potentials are. The structures, the spins and the orbitals that decide which states count are VASP's. So are r²SCAN's own gap and band edges above.", "At a charge of 0 the hole has a wide orbital made of the band's own states, so that hole's energy is counted from the valence-band top, and moves with it from r²SCAN to HSE06.", "At a charge of −1, it has 6 O at 2.12 Å, where In had 6 O at 2.18 Å. At a charge of 0, with one unpaired electron, it has 6 O at 2.12 Å, where In had 6 O at 2.18 Å.", "These energies put the crystal 21 meV per atom above its competing phases of other formulas, which is within the functional's error, so it is taken as level with them, which narrows the chemical potentials' range or fixes them.", "O₂ is taken as no richer than at 1000 K and 1 bar, and all else is at 0 K. With the Fermi level less than 0.44 eV below the conduction-band bottom its energy is below zero, so it would form until it had pushed the Fermi level back.", "The level (0/−1) is probably shallow, since nearly all of its depth is the correction for the cell's size. Only the nearest neighbours are listed, so longer bonds may be left out."]}, "run_times": {"this_property": ["Our DFT code, r²SCAN single point, 4 runs: from 5 s (4 atoms, 196 k-points) to 60 s (64 atoms, 1 k-point, spin-polarised) on 4 vCPUs, summing to 2.0 min.", "Our DFT code, HSE06 single point with band energies (4 atoms, 256 k-points, bands at 2 k-points): 20 s on 16 vCPUs (AMD EPYC).", "Our DFT code, r²SCAN single point with band energies (4 atoms, 432 k-points, bands at 4 k-points): 5 s on 4 vCPUs (AMD EPYC).", "Our DFT code, r²SCAN DFPT Γ-point phonons, permittivity and Born charges with their ground state (4 atoms, 500 k-points, further k-points of its own for the field's response): 23 s on 16 vCPUs (AMD EPYC).", "pydefect, finite-size charge corrections, 5 runs: 2 s each on 4 vCPUs (AMD EPYC), summing to 10 s.", "Its runs, timed or not, include those on the perfect crystal, and any on an element, but not those behind its hull of competing phases."]}}